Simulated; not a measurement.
{"formula": "Ba5PdAu4", "space_group": "P4/mmm", "property": "Mössbauer parameters", "of": {"nucleus": "197Au"}, "method": {"name": "r²SCAN", "program": "dft", "known_error": "Those of linear gold(I) were 11 to 38% too small, and those of square-planar gold(III) up to 1.9 mm/s off, most of all where the measured one is near zero."}, "notes": ["Spin–orbit coupling is left out, which can move the gradients at and beside Au. In our tests it moved some heavy elements' by next to nothing, and Bi's in Bi₂Se₃ by over half.", "The line was fitted to shifts from −1.47 to +2.45 mm/s, so one outside that range may be further off."], "caution": "Some of these results are doubtful; see the notes after them.", "structure": {"cell": {"a": 3.963, "c": 19.763}, "sites": [["Ba", "1a", 0, 0, 0], ["Ba", "2g", 0, 0, 0.2026], ["Ba", "2g", 0, 0, 0.4052], ["Pd", "1d", 0.5, 0.5, 0.5], ["Au", "2h", 0.5, 0.5, 0.1011], ["Au", "2h", 0.5, 0.5, 0.3024]], "relaxed_in": "r²SCAN", "starting_structure": "a calculated one from the Alexandria database"}, "values": {"sites": {"Au1": {"isomer_shift_mm_per_s": null, "quadrupole_splitting_mm_per_s": 0.02}, "Au2": {"isomer_shift_mm_per_s": null, "quadrupole_splitting_mm_per_s": 0.2, "Vzz_1e21_V_per_m2": 1.9, "asymmetry": 0, "Vzz_axis": "along c"}}}, "ground_state": {"method": "r²SCAN", "program": "dft", "energy_above_hull_meV_per_atom": 33, "magnetic_order": "none"}, "notes_on_the_results": {"notes": ["The parameters are for atoms at rest. Velocities are for the γ ray of 77.3 keV. The splitting has the sign of eQVzz, for the ground level's tabulated quadrupole moment Q of +547 mb (Stone, IAEA, INDC(NDS)-0833, 2021). A site's number counts its element's sites in the structure's order.", "At Au1 the isomer shift comes out as +7.42 mm/s.", "At Au1, a coarser mesh of k-points changes the quadrupole splitting by 0.01 mm/s.", "So its gradient, in 10²¹ V/m², isn't given as a value: Vzz = +0.164 along c and η = 0.", "At Au2 the isomer shift comes out as +7.50 mm/s.", "At Au2, a coarser mesh of k-points changes the quadrupole splitting by 0.02 mm/s.", "By Löwdin's projections in the DFT code, Au1's d orbitals hold 9.72 electrons, and dxy + dx²−y² − (dxz + dyz)/2 − dz² is 0.00, with z along the axis of Vzz; Au2's d orbitals hold 9.72 electrons, and dxy + dx²−y² − (dxz + dyz)/2 − dz² is 0.00, with z along the axis of Vzz. These counts move charge from anions to cations, so they compare only between sites with like neighbours, and to about 0.03 electron. A positive imbalance makes Vzz more positive, but uneven p orbitals, which aren't counted, often outweigh it.", "The isomer shift is against a source in Pt, from the density at the nucleus by a straight line that is fitted to the measured shifts of 12 sites. It misses those by nearly a fifth of their range, so the shift isn't given as a value."]}, "run_times": {"this_property": ["r²SCAN single point with electric field gradients (10 atoms, 1,350 k-points): 2.5 min on 4 vCPUs (Intel Xeon).", "r²SCAN single point with electric field gradients on a coarser k-mesh as a check (10 atoms, 676 k-points): 54 s on 4 vCPUs (Intel Xeon).", "r²SCAN single point (10 atoms, 324 k-points): 33 s on 4 vCPUs (AMD EPYC).", "Together these used 16 vCPU-minutes."]}}